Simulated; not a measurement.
{"material": "amorphous SiO₂/largely crystalline HfO₂ with an oxide layer of 75% B and 25% Ti", "family": "dipole layers between amorphous silica and largely crystalline hafnia", "design": {"dopant": "B", "codopant": "Ti", "share": 25}, "added_cations_1e14_per_cm2": {"B": 5.44, "Ti": 1.81}, "method": "Learned potentials made this structure. NEP89 quenched the two films, and PET-MAD relaxed them, and then, with every mass set to 25 u, melted the middle of the stack at 5000 K, held it at 3200 K for 4.5 ps, cooled it to 1400 K in 9 ps and then to 100 K, and relaxed it. r²SCAN at 500 eV (PAW, Γ point, dipole correction) then relaxed it for up to 12 steps, towards 0.12 eV/Å. Atoms tagged 0 stayed where the potentials put them, and those tagged 2 moved as one body. The undoped stacks' and crystalline oxides' values were calculated beforehand in the DFT code, with the same PAW files. A threshold shift is the vacuum step of a blank, which is the same stack with a layer of HfO₂, less this stack's.", "check_against_measurements": "This method missed its check: for six elements, differences between mean shifts were 0.32 V off, where 0.25 was allowed and predicting no change gives 0.44. That supports a large change's direction, and not its size. The other quantities are unchecked. No measured shift was compared for B. Measured with Ti alone, in other stacks: about +0.25 V for 1 nm of its oxide (Maeng et al., Applied Physics Letters 96, 082905, 2010).", "limits": "There is no silicon channel, gate metal or fixed charge, and the layer was put at the interface by hand. The potentials have no explicit long-range electrostatics. PET-MAD's energies favour large dipoles more than r²SCAN's do, so it probably exaggerates differences between layers. The slab's free faces can set its gap. The melt's height is fixed by an assumed volume for each oxide, which the added thickness mostly repeats.", "note": "This is one small glass. Its step scatters from glass to glass by 0.6 to 1.2 V, depending on the layer, so only the mean of many is a prediction. A state's shares are as the DFT code divides it among the atoms, and another division would give other shares.", "zero_of_the_shifts": "The blank only adds HfO₂ to HfO₂, which should shift nothing, yet its vacuum step lies 0.26 ± 0.05 V from that of the stack with no layer, for an unknown cause. So the zero of these shifts is unsure by about that much, and those from the blank were mostly more negative than the measured ones. This layer's mean shift is negative from the blank and positive from the stack with no layer, so the calculation doesn't show which way it moves a threshold.", "threshold_shift_of_all_cells_V": {"mean": -0.088, "standard_error": 0.072, "cells": 128, "mean_from_the_stack_with_no_layer": 0.177}, "r2SCAN": {"vacuum_step_hafnia_less_silica_eV": -1.373, "slab_gap_eV": 3.747, "highest_filled_state_shares": {"O": 0.95, "Si": 0.0, "Hf": 0.04, "B": 0.0, "Ti": 0.0}, "lowest_empty_state_shares": {"O": 0.21, "Si": 0.01, "Hf": 0.02, "B": 0.02, "Ti": 0.74}, "threshold_shift_V": -0.055, "largest_force_left_eV_per_angstrom": 0.099, "dopants": {"B": {"effective_coordination_number": 2.97, "oxygen_bond_angstrom": 1.369, "share_of_its_oxygens_on_Si": 0.4, "share_of_its_oxygens_on_Hf": 0.4}, "Ti": {"effective_coordination_number": 4.19, "oxygen_bond_angstrom": 1.852, "share_of_its_oxygens_on_Si": 0.56, "share_of_its_oxygens_on_Hf": 0.44}}, "Si_O_Si_bridges": 42, "oxygens_on_one_Si": 12, "O_O_bonds": 0}, "structure_from_the_learned_potentials": {"cell_angstrom": [10.5, 10.5, 29.0], "elements": "O Si Si Si O O O Si O O O Si Si O Si O Si Si Si O Si O O Si O O O Si Si O O O O O Si O O Si O O Si O O O O Si O O Si O O O O Si O Si O O O Si Si O O Si O O O O O O O O O O O O O O O Hf O O O Hf O O O Hf O O Hf O Hf O O O O Hf O O O Hf O O Hf O O Hf Hf Hf O O O Hf O Hf O O O O O Hf Hf Hf Hf O O O Hf Hf O O Hf O O O Hf Hf Hf O Hf O O O O B Ti O B O O Ti O B O O O O O O B O O B B", "tags": "001111000001101110010001101001100011101001111100110101001111100011011110122121111112121212212111211222211221211221212212121221111222122211212221111111111111111111111", "positions_angstrom": [[3.377, 3.662, 6.066], [4.443, 4.417, 7.05], [7.214, 6.666, 9.212], [2.8, 1.008, 13.684], [10.208, 5.904, 14.056], [3.438, 4.81, 12.97], [4.053, 10.207, 8.514], [3.452, 9.07, 7.512], [10.32, 10.194, 5.879], [0.429, 7.787, 7.163], [9.6, 4.135, 7.377], [4.503, 9.024, 12.522], [4.569, 0.139, 9.996], [0.727, 4.237, 5.422], [7.327, 6.088, 12.019], [3.286, 0.889, 10.586], [3.143, 6.144, 12.082], [1.226, 7.245, 8.511], [0.24, 4.218, 8.496], [3.238, 1.308, 17.886], [5.361, 7.169, 6.994], [0.87, 9.965, 8.334], [9.397, 2.346, 5.389], [9.609, 8.582, 10.264], [0.712, 1.392, 10.142], [4.699, 8.564, 6.607], [9.321, 10.116, 9.735], [9.644, 3.925, 5.79], [10.428, 0.563, 9.009], [3.924, 7.503, 12.557], [6.193, 1.891, 12.625], [4.219, 6.012, 6.927], [7.773, 5.666, 8.022], [6.551, 6.678, 6.002], [2.037, 1.806, 10.96], [5.162, 3.53, 10.882], [10.103, 3.861, 9.952], [0.819, 9.331, 6.834], [3.616, 2.355, 14.121], [2.749, 7.837, 8.349], [1.814, 3.294, 6.269], [8.371, 7.7, 9.695], [1.766, 1.526, 12.538], [3.606, 10.226, 13.102], [4.143, 4.711, 15.379], [3.154, 3.918, 14.303], [6.019, 4.172, 6.657], [0.948, 5.666, 8.607], [6.286, 2.384, 11.088], [5.859, 1.147, 10.081], [9.992, 1.498, 7.756], [0.489, 7.889, 9.792], [1.41, 1.772, 5.858], [3.846, 4.122, 10.159], [2.364, 9.515, 6.383], [7.235, 5.285, 6.512], [5.846, 9.017, 13.463], [2.496, 3.319, 10.615], [1.572, 6.517, 12.262], [9.134, 3.869, 11.281], [0.968, 6.859, 13.734], [4.112, 3.984, 8.574], [5.928, 7.349, 8.522], [10.37, 1.303, 6.175], [6.57, 6.029, 10.568], [9.78, 3.392, 12.706], [1.483, 3.366, 7.867], [7.801, 2.97, 10.868], [4.876, 9.363, 10.973], [8.746, 5.421, 11.593], [3.558, 5.676, 10.588], [8.346, 4.826, 5.396], [2.059, 0.39, 14.992], [3.344, 5.28, 21.794], [10.342, 0.029, 21.791], [8.949, 1.033, 19.848], [6.842, 7.808, 21.604], [1.876, 3.811, 19.035], [9.462, 4.18, 15.995], [3.608, 7.621, 19.429], [5.168, 6.401, 20.029], [1.479, 1.322, 19.944], [5.199, 7.862, 17.744], [10.343, 3.806, 23.18], [5.129, 9.023, 19.917], [8.591, 2.513, 23.551], [8.072, 3.406, 18.732], [1.593, 1.143, 22.073], [3.247, 8.899, 15.69], [5.092, 7.765, 23.559], [3.344, 3.805, 23.176], [1.068, 9.456, 16.518], [5.094, 1.142, 22.074], [2.117, 6.603, 14.834], [1.756, 6.697, 19.958], [3.005, 6.428, 17.727], [3.341, 2.554, 21.59], [1.408, 0.347, 18.153], [4.954, 1.223, 19.905], [1.597, 4.953, 23.61], [3.343, 0.027, 21.788], [8.593, 6.398, 22.091], [1.592, 2.512, 23.544], [6.911, 5.088, 16.518], [3.709, 6.945, 15.936], [8.593, 10.209, 23.607], [10.344, 5.282, 21.798], [6.707, 7.781, 19.361], [10.342, 9.062, 23.186], [10.22, 2.712, 19.324], [10.327, 6.639, 17.248], [5.093, 2.511, 23.546], [10.335, 2.558, 21.592], [6.547, 8.503, 16.169], [5.093, 4.952, 23.609], [9.716, 8.517, 16.838], [10.334, 7.809, 21.605], [8.59, 7.766, 23.566], [10.067, 4.702, 18.931], [6.842, 2.556, 21.591], [9.946, 9.808, 18.455], [8.592, 1.146, 22.076], [6.697, 4.145, 19.872], [5.095, 6.394, 22.087], [6.844, 3.805, 23.179], [2.852, 9.361, 18.677], [5.977, 10.233, 16.935], [7.867, 7.58, 17.522], [4.699, 10.344, 18.449], [3.343, 9.061, 23.183], [6.845, 5.281, 21.796], [1.594, 10.208, 23.604], [8.629, 5.255, 17.538], [5.092, 10.208, 23.605], [1.59, 7.766, 23.558], [8.595, 4.954, 23.611], [1.28, 5.615, 18.435], [3.45, 2.623, 19.454], [6.843, 9.06, 23.185], [8.392, 8.953, 15.485], [1.593, 6.395, 22.088], [6.844, 0.028, 21.791], [3.341, 7.806, 21.602], [7.72, 5.926, 19.502], [7.902, 9.391, 19.534], [6.898, 2.125, 13.783], [10.282, 4.124, 14.399], [9.826, 10.407, 13.519], [7.064, 8.872, 12.803], [8.047, 1.392, 14.032], [6.637, 5.333, 13.255], [6.069, 4.843, 14.975], [0.499, 8.42, 13.911], [10.22, 9.175, 13.054], [7.736, 10.021, 12.554], [7.502, 7.657, 12.418], [1.577, 3.862, 14.695], [9.891, 8.651, 11.854], [0.227, 1.852, 17.687], [6.514, 3.083, 14.664], [2.152, 9.684, 15.641], [4.959, 3.831, 19.115], [5.566, 6.982, 15.219], [8.897, 10.256, 19.31], [8.523, 0.297, 13.372]]}, "structure_after_r2SCAN": {"cell_angstrom": [10.5, 10.5, 29.0], "elements": "O Si Si Si O O O Si O O O Si Si O Si O Si Si Si O Si O O Si O O O Si Si O O O O O Si O O Si O O Si O O O O Si O O Si O O O O Si O Si O O O Si Si O O Si O O O O O O O O O O O O O O O Hf O O O Hf O O O Hf O O Hf O Hf O O O O Hf O O O Hf O O Hf O O Hf Hf Hf O O O Hf O Hf O O O O O Hf Hf Hf Hf O O O Hf Hf O O Hf O O O Hf Hf Hf O Hf O O O O B Ti O B O O Ti O B O O O O O O B O O B B", "tags": "001111000001101110010001101001100011101001111100110101001111100011011110122121111112121212212111211222211221211221212212121221111222122211212221111111111111111111111", "positions_angstrom": [[3.377, 3.662, 6.066], [4.443, 4.417, 7.05], [7.199, 6.646, 9.208], [2.707, 0.866, 13.649], [10.085, 5.718, 13.936], [3.35, 4.703, 12.96], [4.053, 10.207, 8.514], [3.452, 9.07, 7.512], [10.32, 10.194, 5.879], [0.429, 7.787, 7.163], [9.6, 4.135, 7.377], [4.462, 8.924, 12.5], [4.578, 0.085, 9.997], [0.727, 4.237, 5.422], [7.308, 5.953, 11.998], [3.306, 0.829, 10.617], [3.075, 6.047, 12.066], [1.226, 7.245, 8.511], [0.24, 4.218, 8.496], [2.95, 0.932, 17.569], [5.361, 7.169, 6.994], [0.87, 9.965, 8.334], [9.397, 2.346, 5.389], [9.581, 8.57, 10.216], [0.725, 1.376, 10.124], [4.699, 8.564, 6.607], [9.314, 10.115, 9.722], [9.644, 3.925, 5.79], [10.428, 0.563, 9.009], [3.832, 7.429, 12.522], [6.191, 1.752, 12.515], [4.219, 6.012, 6.927], [7.773, 5.666, 8.022], [6.551, 6.678, 6.002], [2.046, 1.747, 10.951], [5.158, 3.467, 10.864], [10.113, 3.806, 9.925], [0.819, 9.331, 6.834], [3.506, 2.209, 14.101], [2.749, 7.837, 8.349], [1.814, 3.294, 6.269], [8.343, 7.695, 9.666], [1.699, 1.415, 12.501], [3.585, 10.133, 13.075], [3.998, 4.5, 15.36], [3.017, 3.764, 14.263], [6.019, 4.172, 6.657], [0.948, 5.666, 8.607], [6.278, 2.313, 11.009], [5.859, 1.09, 9.997], [9.992, 1.498, 7.756], [0.481, 7.895, 9.78], [1.41, 1.772, 5.858], [3.846, 4.07, 10.153], [2.364, 9.515, 6.383], [7.235, 5.285, 6.512], [5.793, 8.86, 13.493], [2.506, 3.258, 10.615], [1.491, 6.391, 12.176], [9.094, 3.782, 11.197], [0.846, 6.675, 13.641], [4.112, 3.984, 8.574], [5.928, 7.349, 8.522], [10.37, 1.303, 6.175], [6.553, 5.979, 10.546], [9.706, 3.224, 12.595], [1.483, 3.366, 7.867], [7.772, 2.91, 10.746], [4.898, 9.306, 10.978], [8.735, 5.334, 11.523], [3.551, 5.614, 10.588], [8.346, 4.826, 5.396], [1.913, 0.171, 14.881], [3.009, 4.866, 21.472], [10.008, -0.385, 21.468], [8.646, 0.635, 19.524], [6.508, 7.393, 21.281], [1.595, 3.416, 18.706], [9.184, 3.958, 15.776], [3.281, 7.27, 19.174], [4.88, 6.027, 19.691], [1.167, 0.94, 19.636], [4.914, 7.594, 17.388], [10.009, 3.392, 22.857], [4.847, 8.651, 19.598], [8.257, 2.098, 23.228], [7.825, 3.041, 18.543], [1.259, 0.729, 21.751], [3.148, 8.691, 15.526], [4.758, 7.351, 23.237], [3.009, 3.39, 22.854], [0.894, 9.101, 16.25], [4.76, 0.728, 21.751], [1.982, 6.425, 14.74], [1.438, 6.274, 19.656], [2.788, 6.064, 17.514], [3.007, 2.139, 21.268], [1.123, 0.018, 17.846], [4.621, 0.807, 19.597], [1.262, 4.538, 23.288], [3.009, -0.388, 21.465], [8.259, 5.984, 21.768], [1.258, 2.098, 23.222], [6.608, 4.794, 16.511], [3.613, 6.706, 15.827], [8.259, 9.795, 23.285], [10.01, 4.868, 21.476], [6.429, 7.443, 19.052], [10.008, 8.648, 22.864], [9.885, 2.346, 19.018], [10.104, 6.332, 16.981], [4.759, 2.097, 23.223], [10.001, 2.143, 21.27], [6.363, 8.296, 15.822], [4.759, 4.537, 23.287], [9.528, 8.194, 16.496], [10.0, 7.395, 21.282], [8.256, 7.352, 23.243], [9.811, 4.362, 18.646], [6.507, 2.141, 21.269], [9.661, 9.446, 18.114], [8.258, 0.731, 21.754], [6.387, 3.809, 19.551], [4.761, 5.98, 21.765], [6.51, 3.39, 22.856], [2.538, 8.99, 18.425], [5.821, 9.948, 16.725], [7.636, 7.299, 17.194], [4.4, 9.96, 18.116], [3.009, 8.646, 22.86], [6.511, 4.866, 21.473], [1.26, 9.793, 23.282], [8.408, 5.05, 17.346], [4.758, 9.793, 23.283], [1.256, 7.352, 23.235], [8.261, 4.539, 23.289], [1.045, 5.218, 18.104], [3.15, 2.229, 19.148], [6.509, 8.646, 22.863], [8.206, 8.687, 15.151], [1.259, 5.981, 21.765], [6.51, -0.387, 21.468], [3.006, 7.391, 21.28], [7.479, 5.612, 19.26], [7.715, 8.942, 19.337], [6.816, 1.968, 13.716], [10.146, 3.932, 14.282], [9.763, 10.286, 13.49], [7.033, 8.729, 12.816], [7.982, 1.271, 13.997], [6.674, 5.1, 13.194], [5.921, 4.632, 14.888], [0.346, 8.226, 13.851], [10.122, 9.051, 13.012], [7.656, 9.892, 12.539], [7.457, 7.511, 12.45], [1.444, 3.705, 14.66], [9.802, 8.571, 11.806], [-0.08, 1.508, 17.378], [6.323, 2.862, 14.6], [2.015, 9.416, 15.451], [4.653, 3.43, 18.828], [5.433, 6.661, 14.991], [8.64, 9.853, 19.018], [8.456, 0.173, 13.346]]}, "run_times": ["melt and quench of 2 cells with the learned potential PET-MAD, 64 runs (165 atoms): 2,406 to 5,073 s each on 4 vCPUs (AMD EPYC, Intel Xeon).", "r²SCAN relaxation, 128 runs (165 atoms): 118 to 1,093 s each on 16 vCPUs (AMD EPYC, Intel Xeon).", "HSE06 single point, 4 runs (165 atoms): 463 to 652 s each on 16 vCPUs (AMD EPYC, Intel Xeon)."]}